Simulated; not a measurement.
{"formula": "RbLiCeCl6", "space_group": "P-31c", "property": "band gap", "method": {"name": "HSE06, without phonons or spin–orbit coupling, but for the values that name the coupling", "program": "dft", "known_error": "In our three tests on gaps that end in an empty f level, HSE06 without spin–orbit coupling lay 0 to 1.1 eV above the measured optical gap."}, "structure": {"cell": {"a": 6.712, "c": 14.269}, "sites": [["Rb", "2b", 0, 0, 0], ["Li", "2c", "1/3", "2/3", 0.25], ["Ce", "2d", "2/3", "1/3", 0.25], ["Cl", "12i", 0.0066, 0.3734, 0.1451]], "relaxed_in": "r²SCAN+rVV10", "starting_structure": "a calculated one from the Alexandria database"}, "values": {"band_gap_eV": 3.31, "gap_type": "direct", "valence_top_at": "M", "conduction_bottom_at": "M", "least_direct_gap_eV": 3.31, "band_gap_with_spin_orbit_eV": 3.23}, "ground_state": {"method": "r²SCAN+rVV10", "program": "dft", "energy_above_hull_meV_per_atom": 29, "band_gap_eV": 1.95, "magnetic_order": "none"}, "notes_on_the_results": {"notes": ["The conduction bands are as low at Γ, to within 0.01 eV.", "The gap with spin–orbit coupling is HSE06's, less the 0.08 eV that the coupling takes from the gap in r²SCAN on this structure."]}, "run_times": {"this_property": ["HSE06 single point with band energies (18 atoms, 32 k-points, bands at 1 k-point): 1.7 min on 16 vCPUs (AMD EPYC).", "r²SCAN single point, 2 runs (18 atoms): 13 s (32 k-points) and 14 s (75 k-points) on 4 vCPUs.", "r²SCAN single point with band energies, 2 runs (18 atoms, 32 k-points): 8 s (bands at 23 k-points) and 11 s (bands at 29 k-points) on 16 vCPUs.", "r²SCAN+SOC single point with band energies (18 atoms, 32 k-points, with a search for the band edges over many further k-points): 15 s on 16 vCPUs (AMD EPYC).", "Together these used 38 vCPU-minutes.", "Of these, the runs added for a study of the band edges with spin–orbit coupling (methods run: r²SCAN, r²SCAN+SOC) used 11 vCPU-minutes.", "A calculation may also rest on runs that weren't added for it."]}}